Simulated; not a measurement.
{"formula": "In2IrO6", "space_group": "Pnnm", "property": "magnetic ground state among collinear orders", "method": {"name": "r²SCAN", "program": "dft", "known_error": "On insulators without a U in our tests, it told rightly whether a magnet has a net moment or is an antiferromagnet in 124 of 135, missed measured ordered moments by 0.4 μB on average, and gave an order to 9 of 22 that really have none. Its competing phases and elements may have used one too. Put on one zero, their energies agreed within 0.13 meV per atom in nine of ten, but about one magnetic run in fifty ended in another state."}, "notes": ["The moments are spins alone, and a site's is that within a sphere whose radius is about 0.4 of its atom's shortest bond. That holds only a third to three quarters of a 4d or 5d ion's spin.", "A label such as O1 counts that element's sites, in the structure's order.", "The values with spin–orbit coupling rest on a further run, with no atom moved and the spins started along c. All the others leave it out.", "The magnetic orders were compared without spin–orbit coupling, which is strong on Ir, and can change which is lowest."], "caution": "Some of these results are doubtful; see the notes after them.", "values": {"magnetic_order": "antiferromagnetic", "kind_of_order_is_decided_in_this_method": true, "net_moment_μB_per_formula_unit": 0.0, "site_moments_μB": {"Ir": [1.04, -1.04], "O1": [0.23, -0.23], "O2": [0.1, -0.1]}, "with_spin_orbit": {"sizes_of_spin_moments_μB": {"Ir": 0.95, "O": {"from": 0.08, "to": 0.22}}}, "without_it_on_the_same_k_points": {"sizes_of_spin_moments_μB": {"Ir": 1.04, "O": {"from": 0.09, "to": 0.23}}}, "list_of_orders": [{"order": "the ground state's order (spins opposed in all of the Ir–Ir pairs at 5.06 Å, all at 5.39 Å and half at 5.73 Å)", "energy_meV_per_magnetic_atom": -87}, {"order": "spins opposed in none of the Ir–Ir pairs at 5.06 Å, all at 5.39 Å and half at 5.73 Å", "energy_meV_per_magnetic_atom": -85}, {"order": "spins opposed in none of the Ir–Ir pairs at 5.06 Å, none at 5.39 Å and all at 5.73 Å", "energy_meV_per_magnetic_atom": -14.4}, {"order": "spins opposed in all of the Ir–Ir pairs at 5.06 Å, none at 5.39 Å and half at 5.73 Å", "energy_meV_per_magnetic_atom": -13.2}, {"order": "parallel spins", "energy_meV_per_magnetic_atom": 0}]}, "structure": {"cell": {"a": 5.049, "b": 5.38, "c": 8.784}, "sites": [["In", "4e", 0, 0, 0.2004], ["Ir", "2c", 0, 0.5, 0], ["O", "4g", 0.1915, 0.1994, 0], ["O", "8h", 0.2123, 0.6581, 0.1575]], "relaxed_in": "r²SCAN", "starting_structure": "a calculated one from the Alexandria database"}, "ground_state": {"method": "r²SCAN", "program": "dft", "energy_above_hull_meV_per_atom": 86}, "notes_on_the_results": {"notes": ["By their coarse meshes of k-points, the list's energies can be several meV off.", "Spins are opposed in all of the Ir–Ir pairs at 5.05 Å and in all at 5.38 Å. The spins form alternating (110) layers, 3.7 Å apart.", "This is the lowest state found from seven collinear starts. The list's distances and energies, per Ir, are from rougher runs with fewer k-points, on the structure relaxed from parallel spins. With the two compared states relaxed and with the full k-points, this state lies 88 meV per Ir below parallel spins. The list leaves out further states, from −9.3 up.", "Without a U, the gap in r²SCAN of a compound with moments on an open d shell can be several times too narrow."]}}